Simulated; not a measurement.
{"formula": "Ba2Sc2O5", "space_group": "Ima2", "property": "lattice thermal conductivity", "of": {"temperature_K": 300}, "method": {"name": "the phonons' Boltzmann equation with three-phonon, four-phonon and isotope scattering, and wave-like tunnelling between branches, on forces from r²SCAN", "program": "The DFT code, phono3py 4.13 and FourPhonon 1.3, with our own scripts for the force constants", "known_error": "In our test of r²SCAN near 300 K on 44 crystals that are bonded in three dimensions, it lay typically 13% above single crystals' measured values and 50% above polycrystals', and one in ten was off by a factor of 2."}, "notes": ["The crystal is taken as perfectly ordered, and any mixing of its elements on one kind of site, as in a solid solution, would usually lower the conductivity, and greatly if their masses differ widely.", "The conductivity is a mean over directions, for the perfect lattice as it is at 0 K, whether or not that survives to this temperature.", "The force constants were fitted to the forces in 78 randomly displaced supercells, with Born charges found by perturbation theory with r²SCAN.", "The strongest bonds set the cubic forces' share, which says little of a loosely held atom.", "The carriers' medians are weighted by the heat that each mode carries, and that of the free path needn't be the product of the other two. These medians follow whichever modes still carry the heat, so more scattering can raise them.", "Branches are counted from the lowest at each wavevector.", "The phonons' mesh has 378 wavevectors, and a listed mode's share of the heat is that of all its equivalent wavevectors together. The modes nearest Γ also stand for the longer waves that the mesh misses, so their shares, and those of the lowest frequencies, depend on the mesh.", "Tunnelling between branches is in the conductivity, and is left out of the shares of the heat and of the medians.", "An element's sites are numbered in the order in which the structure lists them.", "Wavevectors q are in the reciprocal axes of the conventional cell. After ≡ comes the shortest equivalent one.", "The remaining notes are on the crystal's structure and ground state.", "The gap in r²SCAN is typically 20 to 30% too narrow, by our tests."], "caution": "The crystal's structure or ground state is in some doubt; see the notes after the results.", "values": {"conductivity_W_per_m_K": 3.2, "conductivity_by_axis_W_per_m_K": {"a": 2.7, "b": 3.0, "c": 3.9}, "isotopically_pure_conductivity_W_per_m_K": 3.2, "conductivity_in_100_nm_grains_W_per_m_K": 2.1, "conductivity_by_axis_within_one_100_nm_grain_W_per_m_K": {"a": 1.8, "b": 2.1, "c": 2.5}, "frequency_below_which_heat_is_carried_in_100_nm_grains_cm-1": {"50%": 58, "90%": 370}, "percent_of_heat_by_the_lowest_three_branches_in_100_nm_grains": 65, "lattice_thermal_diffusivity_mm2_per_s": 1.5, "isochoric_heat_capacity_MJ_per_m3_K": 2.12, "heat_carriers": {"median_free_path_nm": 45, "median_speed_km_per_s": 2.9, "median_lifetime_ps": 15, "percent_of_heat_capacity_that_carries_half_the_heat": 0.33}, "frequency_below_which_heat_is_carried_cm-1": {"50%": 45, "90%": 288}, "percent_of_heat_by_frequency_cm-1": {"0 to 50": 54, "50 to 100": 27, "100 to 150": 3, "150 to 200": 2, "200 to 250": 2, "250 to 300": 2, "300 to 350": 2, "350 to 400": 1, "400 to 450": 2, "over 450": 4}, "percent_of_heat_by_branch": {"1": 19, "2": 37, "3": 22, "4": 1, "5": 1, "6": 1, "7 to 54": 20}, "modes_that_carry_the_most_heat": [{"branch": 2, "at": "q = (1/3, 0, 0)", "equivalent_wavevectors": 2, "frequency_cm-1": 22, "speed_km_per_s": 3.1, "lifetime_ps": 120, "percent_of_heat": 5.7}, {"branch": 2, "at": "q = (0, 0, 1/9)", "equivalent_wavevectors": 2, "frequency_cm-1": 21, "speed_km_per_s": 3.2, "lifetime_ps": 120, "percent_of_heat": 5.5}, {"branch": 3, "at": "q = (0, 0, 1/9)", "equivalent_wavevectors": 2, "frequency_cm-1": 37, "speed_km_per_s": 5.7, "lifetime_ps": 32, "percent_of_heat": 4.5}, {"branch": 2, "at": "q = (1/3, 1/7, 1/9)", "equivalent_wavevectors": 8, "frequency_cm-1": 39, "speed_km_per_s": 3.0, "lifetime_ps": 25, "percent_of_heat": 3.6}, {"branch": 3, "at": "q = (0, 1/7, 0)", "equivalent_wavevectors": 2, "frequency_cm-1": 45, "speed_km_per_s": 5.2, "lifetime_ps": 22, "percent_of_heat": 3.5}, {"branch": 3, "at": "q = (0, 1/7, 1/9)", "equivalent_wavevectors": 4, "frequency_cm-1": 55, "speed_km_per_s": 4.9, "lifetime_ps": 14, "percent_of_heat": 3.1}, {"branch": 3, "at": "q = (1/3, 0, 1/9)", "equivalent_wavevectors": 4, "frequency_cm-1": 53, "speed_km_per_s": 5.0, "lifetime_ps": 15, "percent_of_heat": 3.1}, {"branch": 1, "at": "q = (0, 1/7, 1/9)", "equivalent_wavevectors": 4, "frequency_cm-1": 33, "speed_km_per_s": 3.1, "lifetime_ps": 33, "percent_of_heat": 2.8}], "heat_capacity_weighted_anharmonic_linewidth_percent_of_frequency": 3.4, "cubic_forces_at_classical_thermal_displacements_percent_of_harmonic": 16, "four_phonon_percent_of_heat_carrying_phonons_scattering": 9, "tunnelling_percent_of_conductivity": 14}, "structure": {"cell": {"a": 16.311, "b": 6.064, "c": 5.935}, "sites": [["Ba", "8c", 0.109, 0.0136, 0], ["Sc", "4a", 0, 0, 0.497], ["Sc", "4b", 0.25, 0.5676, 0.0267], ["O", "4b", 0.25, 0.6573, 0.3466], ["O", "8c", 0.0076, 0.7469, 0.2489], ["O", "8c", 0.1372, 0.0493, 0.4856]], "relaxed_in": "r²SCAN", "starting_structure": "a calculated one from the Alexandria database"}, "ground_state": {"method": "r²SCAN", "program": "dft", "energy_above_hull_meV_per_atom": 33, "magnetic_order": "none"}, "notes_on_the_results": {"notes": ["The conductivity would be 9% higher without four-phonon scattering, and unchanged in the relaxation-time approximation.", "Our own correction for the longest sound waves, which phono3py's mesh samples poorly, gives 17% of the conductivity.", "The grains' walls are taken to scatter every phonon. The conductivity in grains includes 0.46 W/(m K) of tunnelling, which was calculated again with the walls' scattering added to the modes' widths. The values by axis within one grain include tunnelling.", "Tunnelling isn't calculated again for the mean values without four-phonon scattering and with one isotope of each element, but is held at 0.46 W/(m K).", "By the fitted force constants, the lowest optical mode at Γ is 85 cm⁻¹, moving the atoms mostly along c, with 98% of its kinetic energy on Ba; and the lowest mode of the waves that double the cell, at the zone-boundary point q = (0, 0, 1) ≡ (1, 0, 0), is 49 cm⁻¹, moving the atoms mostly along c, with 81% of its kinetic energy on Ba and 11% on Sc (10% on Sc1). A mode can be low because its atoms are heavy, so these shares needn't show which atom is held most loosely.", "A separate calculation of its harmonic spectrum, by frozen waves, found no imaginary mode at its own wavevectors.", "The remaining notes are on the crystal's structure and ground state.", "Another structure of this formula, one from the Materials Project in space group Pbam, lies 15 meV per atom below the crystal."]}, "run_times": {"this_property": ["Drawing of randomly displaced supercells: 2 s on 4 vCPUs (Intel Xeon).", "r²SCAN single point, 52 runs: from 7 s (90 atoms, 2 k-points) to 20 s (90 atoms, 6 k-points) on 16 vCPUs (AMD EPYC), summing to 9.8 min.", "r²SCAN single point, 30 runs: from 14 s to 21 s (both of those: 54 atoms, 4 k-points) on 4 vCPUs (AMD EPYC), summing to 9.1 min.", "r²SCAN DFPT permittivity and Born charges with their ground state (18 atoms, 32 k-points, further k-points of its own for the field's response): 21 s on 16 vCPUs (AMD EPYC).", "phono3py and FourPhonon, phonon Boltzmann transport with three-phonon scattering and randomly sampled four-phonon processes, after a fit of force constants to given forces (18 atoms, 378 three-phonon q-points): 5.2 min on 16 vCPUs (AMD EPYC).", "Together these used 4.7 vCPU-hours."]}}